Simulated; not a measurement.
{"formula": "Hf3Co2In3", "space_group": "P-62m", "property": "Bader charges", "method": {"name": "r²SCAN, with Bader's analysis of the density", "program": "our DFT code", "known_error": "In our tests on over 100 crystals, our DFT code's and VASP's mean charges of an element differed by 0.01 e in the median, and by about 0.3 e at most, in perchlorates, where our DFT code's match a calculation with all the electrons."}, "notes": ["A Bader charge is not an oxidation state: in a salt it's usually smaller, and in an alloy it also counts how the atoms share the space.", "Our own script averages the atoms' charges, and gives any maximum of the density on a bond between two like atoms of a non-metal or metalloid to those atoms.", "Electrons between the atoms, as in an electride, count as an atom's unless the density has a maximum there.", "The values leave out spin–orbit coupling.", "The remaining notes are on the crystal's structure and ground state.", "r²SCAN puts the magnetic metals Cr, Fe and Co too low in energy beside many of their compounds, so one that has been made can seem unstable, most of all where that element is among its competing phases.", "r²SCAN can give a metal moments that are too large, or that the real one lacks, and can choose the wrong order."], "values": {"mean_charges_e": {"Hf": 1.37, "Co": -1.28, "In": -0.51}, "mean_basin_volumes_Å3": {"Hf": 15.1, "Co": 17.7, "In": 22.6}}, "structure": {"cell": {"a": 7.269, "c": 3.244}, "sites": [["Hf", "3f", 0.4238, 0, 0], ["Co", "2d", "1/3", "2/3", 0.5], ["In", "3g", 0.765, 0, 0.5]], "relaxed_in": "r²SCAN", "starting_structure": "a calculated one from the Alexandria database"}, "ground_state": {"method": "r²SCAN", "program": "our DFT code", "energy_above_hull_meV_per_atom": 10, "magnetic_order": "antiferromagnetic"}, "run_times": {"this_property": ["Our DFT code, r²SCAN single point with Bader charges (8 atoms, 735 k-points, spin-polarised): 58 s on 16 vCPUs (AMD EPYC)."]}}